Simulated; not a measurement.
{"formula": "Ba5P2OSe", "space_group": "Cmc2_1", "property": "Bader charges", "method": {"name": "r²SCAN+rVV10, with Bader's analysis of the density", "program": "our DFT code", "known_error": "In our tests on over 100 crystals, our DFT code's and VASP's mean charges of an element differed by 0.01 e in the median, and by about 0.3 e at most, in perchlorates, where our DFT code's match a calculation with all the electrons."}, "notes": ["Sites are numbered by element in the order of the structure's list, and are given only where an element's atoms differ by 0.05 e or more.", "A Bader charge is not an oxidation state: in a salt it's usually smaller, and in an alloy it also counts how the atoms share the space.", "Our own script averages the atoms' charges, and gives any maximum of the density on a bond between two like atoms of a non-metal or metalloid to those atoms."], "caution": "The crystal's structure or ground state is in some doubt; see the notes after the results.", "values": {"mean_charges_e": {"Ba": 1.34, "P": -1.91, "O": -1.44, "Se": -1.43}, "charges_of_unlike_sites_e": {"Ba1": 1.34, "Ba2": 1.31, "Ba3": 1.38, "Ba4": 1.28, "Ba5": 1.36}, "mean_basin_volumes_Å3": {"Ba": 28.8, "P": 42.2, "O": 17.6, "Se": 41.8}}, "structure": {"cell": {"a": 4.667, "b": 18.431, "c": 13.383}, "sites": [["Ba", "4a", 0, 0.029, 0], ["Ba", "4a", 0, 0.1541, 0.2611], ["Ba", "4a", 0, 0.1522, 0.6201], ["Ba", "4a", 0, 0.2224, 0.9509], ["Ba", "4a", 0, 0.5003, 0.2384], ["P", "4a", 0, 0.3453, 0.5958], ["P", "4a", 0, 0.3982, 0.9458], ["O", "4a", 0, 0.0147, 0.6715], ["Se", "4a", 0, 0.328, 0.2917]], "relaxed_in": "r²SCAN+rVV10", "starting_structure": "a calculated one from the Alexandria database"}, "ground_state": {"method": "r²SCAN+rVV10", "program": "our DFT code", "energy_above_hull_meV_per_atom": 43, "magnetic_order": "none"}, "notes_on_the_results": {"notes": ["The remaining notes are on the crystal's structure and ground state.", "The crystal's relaxation moved far from the starting structure.", "At its size, the gap in r²SCAN+rVV10 is typically 20 to 40% too narrow, by our tests, and can be under half the real one."]}, "run_times": {"this_property": ["Our DFT code, r²SCAN+rVV10 single point with Bader charges (18 atoms, 80 k-points): 30 s on 16 vCPUs (AMD EPYC)."]}}